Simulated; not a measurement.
{"formula": "BiInTa2O8", "space_group": "P-1", "property": "electronic permittivity and Born charges", "method": {"name": "HSE06 perturbation theory, with the ions held, on the structure from r²SCAN", "program": "dft", "known_error": "In our tests of HSE06 on 19 crystals without moments, the electronic permittivity was typically 2% from the measured one, and at worst 35% too low."}, "notes": ["The indices and the reflectance, at normal incidence, hold well below the gap and above the vibrations, and the polarisability is by Clausius and Mossotti's relation. A single permittivity is a mean over directions, and the single index and the reflectance follow from the mean electronic permittivity. The principal indices are listed lowest first, and the birefringence is their spread.", "Tensors have x along a and y in the plane of a and b, and a Born tensor is that of the atom at its site's listed position, with a row for each direction of the field. An element's sites are numbered in the structure's order.", "The structure's stability wasn't tested in HSE06.", "The values leave out spin–orbit coupling.", "The remaining notes are on the crystal's structure and ground state.", "With spin–orbit coupling a gap in r²SCAN is usually too narrow, so it needn't be nearer the real one than the gap without."], "caution": "Some of these results are doubtful; see the notes after them.", "values": {"electronic_permittivity": 4.9, "refractive_index": 2.21, "principal_refractive_indices": [2.179, 2.207, 2.257], "birefringence": 0.078, "reflectance_below_the_gap": 0.143, "electronic_polarisability_Å3_per_formula_unit": 20.7, "electronic_permittivity_tensor": [[5.09, -0.01, 0.01], [-0.01, 4.87, 0.01], [0.01, 0.01, 4.75]], "born_charges_e": [{"site": "Bi", "mean": 4.76, "tensor": [[5.51, 0.28, -0.13], [-0.24, 4.68, -0.66], [0.08, -0.26, 4.09]]}, {"site": "In", "mean": 3.79, "tensor": [[3.95, 0.05, 0.21], [0.22, 3.5, 0.15], [-0.11, 0.16, 3.92]]}, {"site": "Ta1", "mean": 7.32, "tensor": [[7.76, -0.69, -0.02], [0.37, 7.09, 0.15], [-0.54, -0.27, 7.12]]}, {"site": "Ta2", "mean": 6.72, "tensor": [[6.26, 0.18, -0.06], [-0.1, 7.07, 0.58], [0.54, 0.51, 6.83]]}, {"site": "O1", "mean": -2.77, "tensor": [[-3.19, 0.54, 0.66], [0.68, -2.89, -0.19], [0.77, -0.31, -2.24]]}, {"site": "O2", "mean": -3.03, "tensor": [[-3.48, -1.66, -0.95], [-1.89, -3.98, -0.54], [-0.89, -0.59, -1.61]]}, {"site": "O3", "mean": -2.79, "tensor": [[-2.93, 0.92, -0.85], [0.81, -3.59, 0.06], [-0.78, 0.16, -1.86]]}, {"site": "O4", "mean": -2.86, "tensor": [[-2.19, 0.24, 0.64], [0.14, -1.48, 0.5], [0.73, 0.6, -4.9]]}, {"site": "O5", "mean": -2.88, "tensor": [[-2.07, -0.38, -0.33], [-0.53, -1.54, 0.48], [-0.24, 0.31, -5.03]]}, {"site": "O6", "mean": -2.88, "tensor": [[-3.31, 1.4, 0.97], [1.3, -3.58, -0.53], [0.88, -0.24, -1.76]]}, {"site": "O7", "mean": -2.73, "tensor": [[-3.57, -1.08, -0.37], [-1.04, -1.86, 0.18], [-0.56, 0.2, -2.76]]}, {"site": "O8", "mean": -2.66, "tensor": [[-2.75, 0.21, 0.23], [0.27, -3.41, -0.17], [0.13, -0.27, -1.83]]}]}, "structure": {"cell": {"a": 5.368, "b": 7.6, "c": 7.643, "alpha": 100.68, "beta": 91.41, "gamma": 91.85}, "sites": [["Bi", "2i", 0.2477, 0.12, 0.3693], ["In", "2i", 0.2186, 0.1818, 0.8665], ["Ta", "2i", 0.2519, 0.6791, 0.8255], ["Ta", "2i", 0.2788, 0.654, 0.3196], ["O", "2i", 0.0241, 0.8347, 0.3746], ["O", "2i", 0.0694, 0.4429, 0.2918], ["O", "2i", 0.0891, 0.906, 0.8213], ["O", "2i", 0.1317, 0.6782, 0.0596], ["O", "2i", 0.3647, 0.6714, 0.5643], ["O", "2i", 0.4114, 0.4376, 0.8009], ["O", "2i", 0.4313, 0.199, 0.1037], ["O", "2i", 0.4912, 0.8877, 0.3154]], "relaxed_in": "r²SCAN", "starting_structure": "a calculated one from the Alexandria database"}, "ground_state": {"method": "r²SCAN", "program": "dft", "energy_above_hull_meV_per_atom": 29, "magnetic_order": "none"}, "notes_on_the_results": {"notes": ["Those differ slightly, which adds to the error of any difference between the runs, and can by itself fail a check.", "The field's k-mesh was a little too coarse. So HSE06's response is corrected by two thirds of the change that r²SCAN shows from that mesh to a converged one, since HSE06's electronic permittivity changed by about that share in our tests. Uncorrected, the mean electronic permittivity is 4.79.", "The remaining notes are on the crystal's structure and ground state.", "Without spin–orbit coupling, a wide gap in r²SCAN of an oxide of Bi is typically within about 10% of the measured edge of absorption."]}, "run_times": {"this_property": ["HSE06 single point (24 atoms, 8 k-points): 23 s on 16 vCPUs (Intel Xeon).", "HSE06 DFPT permittivity and Born charges with their ground state (24 atoms, 8 k-points): 8.6 min on 16 vCPUs (Intel Xeon).", "r²SCAN DFPT permittivity and Born charges with their ground state (24 atoms, 8 k-points): 63 s on 16 vCPUs (AMD EPYC).", "r²SCAN DFPT permittivity and Born charges with their ground state (24 atoms, 36 k-points, further k-points of its own for the field's response): 18 s on 16 vCPUs (AMD EPYC).", "Together these used 2.8 vCPU-hours."]}}